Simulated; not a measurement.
{"formula": "Zr2Mo3Co", "space_group": "R-3m", "property": "magnetic ground state among collinear orders", "method": {"name": "r²SCAN", "program": "dft", "known_error": "On metals of V to Ni other than oxides and halides in our tests, it told rightly whether a magnet has a net moment or is an antiferromagnet in 82 of 96, made strong magnets' net moments 14% too large on average, and gave moments to 13 of 22 that have no magnetic order. Its competing phases and elements may have used any of our builds. Put on one zero, their energies agreed within 0.13 meV per atom in nine of ten, but about one magnetic run in fifty ended in another state."}, "notes": ["The moments are spins alone, and a site's is that within a sphere whose radius is about 0.4 of its atom's shortest bond.", "r²SCAN puts the magnetic metals Cr, Fe and Co too low in energy beside many of their compounds, so one that has been made can seem unstable, most of all where that element is among its competing phases.", "Plain r²SCAN's moments in the antiferromagnetic metals that we tested were about right where the measured ones are large, but 1 to 2 μB too high where those are about 2 μB or less. Plain r²SCAN also gives moments, small or large, to many metals that have no magnetic order."], "caution": "Some of these results are doubtful; see the notes after them.", "structure": {"cell": {"a": 5.205, "c": 13.212}, "sites": [["Zr", "6c", 0, 0, 0.3739], ["Mo", "9d", 0.5, 0, 0.5], ["Co", "3a", 0, 0, 0]], "relaxed_in": "r²SCAN", "starting_structure": "a calculated one from the Alexandria database"}, "values": {"magnetic_order": "antiferromagnetic", "kind_of_order_is_decided_in_this_method": true, "net_moment_μB_per_formula_unit": 0.0, "site_moments_μB": {"Zr": [0.06, -0.06], "Mo": [0.11, -0.11, 0.0], "Co": [1.57, -1.57]}, "list_of_orders": [{"order": "the ground state's order (spins opposed in 2/3 of the Co–Co pairs at 5.20 Å and 1/3 at 5.34 Å)", "energy_meV_per_magnetic_atom": -15.3}, {"order": "parallel spins", "energy_meV_per_magnetic_atom": 0}, {"order": "spins opposed in 2/3 of the Co–Co pairs at 5.20 Å and 2/3 at 5.34 Å", "energy_meV_per_magnetic_atom": 10.3}, {"order": "spins opposed in none of the Co–Co pairs at 5.20 Å and all at 5.34 Å", "energy_meV_per_magnetic_atom": 74}]}, "ground_state": {"method": "r²SCAN", "program": "dft", "energy_above_hull_meV_per_atom": 83}, "notes_on_the_results": {"notes": ["By their coarse meshes of k-points, the list's energies can be several meV off.", "Another structure of this formula, one from the Materials Project in space group P6_3/mmc, lies 6 meV per atom below the crystal.", "Spins are opposed in 2/3 of the Co–Co pairs at 5.20 Å and in 1/3 at 5.33 Å. The spins form alternating (101) layers, 4.3 Å apart.", "This is the lowest state found from five collinear starts. The list's distances and energies, per Co, are from rougher runs with fewer k-points, on the structure relaxed from parallel spins. With the two compared states relaxed and with the full k-points, this state lies 23 meV per Co below parallel spins. The list leaves out the state without moments, which lies at +111.", "In its magnetic order, a distortion strains the crystal by up to 0.3%, which is averaged out in the structure that is given."]}}